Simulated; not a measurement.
{"material": "amorphous Be₀.₆Sr₀.₄O₁ on monolayer MoTe₂", "family": "amorphous insulators on monolayer channels", "design": {"channel": "MoTe2", "host": "Be", "guest": "Sr", "share": 0.4, "nitrogen": 0}, "what": "one periodic stack of amorphous Be₀.₆Sr₀.₄O₁ and monolayer MoTe₂, with two interfaces", "formula": "Be51Mo12Sr34H8O89Te24", "method": "A stack is periodic, with one perfect trigonal prismatic sheet of 12 formula units between the two faces of a film of the insulator. The film was melted and quenched alone by the learned potential PET-MAD, with every mass set to 25 u, and four hydrogens on each face, which extra anions balance (two H₂O in an oxide). Restraints kept it within 21 Å, the anions apart, and each hydrogen on an anion near its face. That potential, with D3's dispersion, laid the sheet on the film and set the stack's height. Then r²SCAN+rVV10 relaxed its atoms for up to about eight steps at Γ, and r²SCAN at one other k-point lined up the sheet and the film's middle by the potentials at their atoms. The insulator's edges are medians over 6 cells of the glass alone, which PET-MAD quenched and r²SCAN relaxed. They are from PBE0 with 1/ε∞ of exact exchange, in one snapshot of PET-MAD's zero-point and 300 K vibrations. The sheet is cut from the 2H crystal, as r²SCAN+rVV10 relaxes that. Its edges are the free sheet's in HSE06, each moved as spin–orbit coupling moves r²SCAN's. The code is our DFT code, but for the crystal, the spin–orbit shifts and the glass's ε∞, which are VASP's.", "check_against_measurements": {"summary": "This method failed its check, against 20 barriers for holes by photoemission on MoS₂ and WS₂ of one or more layers. A change of insulator was 1.31 eV off (root mean square), where 0.5 was allowed and predicting no change gives 1.28. The values were 1.0 eV off, and the worst, one each of TiO₂ and ZnO, 2.5 eV. Three changes of channel on silica were 0.95 eV off, against 0.57. Six conduction edges by internal photoemission were from 0.4 eV too low to 1.4 eV too high. These figures are from before hydrogen was tethered to the anions in the melt. The channel's gap, which the barrier for electrons subtracts, is unchecked, as are the density, the permittivity and the bonds.", "properties": {}}, "caveats": ["The barriers rest on the dipoles of the film's faces, which the potential and the assumed amount of hydrogen set, and the standard errors leave that out. The potential feels no long-range field, and nothing keeps a film unpolarised. So a stack's barriers are for the film's middle, between faces whose own can differ by 2 eV. An insulator that is grown on a sheet may meet it quite differently, and its screening of the sheet's gap isn't included.", "A stack has a gap if r²SCAN gives it over 0.3 eV at its one k-point. The others are averaged in, and the mean is unsound if they are the majority.", "By our own rule, a cell is partly crystallised if its cations' strongest Bragg peak is over half a perfect crystal's. Glassy ones have 0.15 to 0.4 of it, and some lie between.", "The hybrid's gaps of these glasses can miss those of real films by about 2 eV either way. Silica's is 9.9 eV against a measured 8.9 (Afanas'ev and Stesmans, 2000).", "The quick quench leaves defects in some films, such as molecules of water, or silicon with under four anions."], "this_stack": {"electron_barrier_ev": 3.784, "hole_barrier_ev": 1.046, "r2scan_gap_at_one_k_point_ev": 0.45}, "mean_of_all_stacks": {"electron_barrier_ev": 3.3, "hole_barrier_ev": 1.53, "percent_with_a_gap": 100.0}, "partly_crystallised": false, "strongest_bragg_peak_of_the_cations": 0.113, "closest_pair_across_without_hydrogen": {"atoms": "Te–O", "angstrom": 3.07}, "hydrogens_on_no_anion": 0, "oxygens_with_two_or_more_hydrogens": 0, "quench_ps": 15.3, "structure_from_learned_potential": {"lattice_angstrom": [[12.271, 0.0, 0.0], [-6.135, 10.627, 0.0], [0.0, 0.0, 26.584]], "sites_fractional": [["Mo", 0.1782, 0.6672, 0.054], ["Te", 0.8454, 0.3346, 0.9874], ["Te", 0.846, 0.3333, 0.1224], ["Mo", 0.3455, 0.0008, 0.0546], ["Te", 0.0109, 0.6678, 0.9875], ["Te", 0.0136, 0.6663, 0.1231], ["Mo", 0.1789, 0.1658, 0.0544], ["Te", 0.8457, 0.831, 0.9915], ["Te", 0.8451, 0.8328, 0.1242], ["Mo", 0.344, 0.5006, 0.0539], ["Te", 0.0109, 0.1645, 0.987], ["Te", 0.0133, 0.1676, 0.1214], ["Mo", 0.5111, 0.8332, 0.0557], ["Te", 0.1777, 0.5004, 0.9861], ["Te", 0.1783, 0.5012, 0.1212], ["Mo", 0.5126, 0.3332, 0.0551], ["Te", 0.1774, 0.9981, 0.9873], ["Te", 0.1814, 0.0022, 0.123], ["Mo", 0.6772, 0.6647, 0.0573], ["Te", 0.345, 0.3322, 0.9873], ["Te", 0.3458, 0.3356, 0.1203], ["Mo", 0.8446, 0.9997, 0.0564], ["Te", 0.5135, 0.6667, 0.9888], ["Te", 0.5086, 0.6652, 0.1235], ["Mo", 0.6784, 0.1678, 0.0549], ["Te", 0.3456, 0.8337, 0.9866], ["Te", 0.3438, 0.8334, 0.1219], ["Mo", 0.8461, 0.5009, 0.0558], ["Te", 0.5115, 0.1669, 0.9868], ["Te", 0.5116, 0.1666, 0.1224], ["Mo", 0.0141, 0.8338, 0.0568], ["Te", 0.6791, 0.4999, 0.9888], ["Te", 0.6784, 0.4982, 0.1241], ["Mo", 0.0122, 0.3339, 0.0543], ["Te", 0.6789, 0.9998, 0.9883], ["Te", 0.677, 0.0005, 0.1229], ["Sr", 0.595, 0.8951, 0.5237], ["Sr", 0.2249, 0.6407, 0.5585], ["Be", 0.9331, 0.2463, 0.3389], ["Be", 0.7571, 0.9658, 0.7651], ["O", 0.4537, 0.4031, 0.299], ["Sr", 0.5262, 0.4558, 0.6862], ["O", 0.5802, 0.6828, 0.5279], ["Be", 0.679, 0.7282, 0.4828], ["O", 0.598, 0.1562, 0.5194], ["Sr", 0.9684, 0.2421, 0.4498], ["Be", 0.7987, 0.4378, 0.5156], ["O", 0.9704, 0.1393, 0.3275], ["Sr", 0.778, 0.9553, 0.354], ["Sr", 0.839, 0.3947, 0.6448], ["Be", 0.7322, 0.1541, 0.6995], ["O", 0.6412, 0.8592, 0.79], ["Be", 0.1714, 0.5575, 0.6875], ["Sr", 0.6873, 0.1894, 0.8095], ["Be", 0.3311, 0.9815, 0.7487], ["O", 0.2638, 0.2341, 0.2321], ["Sr", 0.0148, 0.8234, 0.3209], ["Be", 0.1661, 0.4972, 0.7801], ["Be", 0.247, 0.6733, 0.8477], ["Be", 0.5822, 0.2331, 0.4709], ["O", 0.6798, 0.9334, 0.6183], ["Be", 0.6131, 0.4759, 0.476], ["Sr", 0.2704, 0.1241, 0.6715], ["O", 0.1679, 0.1468, 0.5974], ["Be", 0.7733, 0.979, 0.6636], ["O", 0.4022, 0.131, 0.7524], ["Sr", 0.4852, 0.0186, 0.6352], ["O", 0.124, 0.6702, 0.8651], ["O", 0.4458, 0.8097, 0.4517], ["O", 0.1437, 0.3586, 0.7689], ["O", 0.4749, 0.0597, 0.8445], ["O", 0.7424, 0.0241, 0.7139], ["Be", 0.8237, 0.8751, 0.4432], ["Be", 0.034, 0.8343, 0.5788], ["Sr", 0.4937, 0.7079, 0.6179], ["O", 0.018, 0.467, 0.7906], ["O", 0.1593, 0.7242, 0.4866], ["Be", 0.2152, 0.0664, 0.5716], ["O", 0.4936, 0.4326, 0.5077], ["Sr", 0.441, 0.7991, 0.7475], ["O", 0.0696, 0.936, 0.6932], ["O", 0.0035, 0.4856, 0.5759], ["O", 0.2552, 0.2862, 0.4912], ["Sr", 0.3422, 0.952, 0.5164], ["Sr", 0.4495, 0.9658, 0.3144], ["Sr", 0.4336, 0.5977, 0.4436], ["O", 0.2445, 0.5491, 0.8361], ["Be", 0.3867, 0.3057, 0.4868], ["Be", 0.3591, 0.1172, 0.4297], ["O", 0.829, 0.7862, 0.3954], ["Be", 0.3645, 0.2371, 0.7754], ["O", 0.8552, 0.916, 0.8726], ["O", 0.3434, 0.0803, 0.5872], ["O", 0.3239, 0.1793, 0.8348], ["Sr", 0.5363, 0.2966, 0.5712], ["Be", 0.1473, 0.4748, 0.403], ["O", 0.4137, 0.8424, 0.5769], ["Be", 0.6384, 0.4168, 0.7756], ["O", 0.8235, 0.8165, 0.4989], ["O", 0.6131, 0.2066, 0.4168], ["O", 0.7516, 0.6602, 0.8734], ["O", 0.6589, 0.6049, 0.4511], ["O", 0.9332, 0.8482, 0.6083], ["O", 0.0765, 0.1359, 0.8509], ["O", 0.5091, 0.5105, 0.6001], ["O", 0.3719, 0.3713, 0.3975], ["O", 0.808, 0.206, 0.3724], ["Sr", 0.7549, 0.6638, 0.5715], ["O", 0.0321, 0.5216, 0.6931], ["Be", 0.3225, 0.3074, 0.2806], ["Be", 0.3672, 0.6357, 0.3365], ["Sr", 0.2577, 0.7671, 0.4068], ["Be", 0.8504, 0.7908, 0.8514], ["O", 0.3732, 0.7997, 0.8405], ["O", 0.7811, 0.1014, 0.5445], ["O", 0.4892, 0.6485, 0.7052], ["O", 0.7825, 0.4801, 0.5723], ["O", 0.2458, 0.5865, 0.366], ["O", 0.265, 0.5764, 0.6448], ["O", 0.2723, 0.9381, 0.8022], ["O", 0.1435, 0.1999, 0.4036], ["Be", 0.9671, 0.4192, 0.7381], ["Be", 0.5663, 0.8783, 0.4219], ["O", 0.8494, 0.1381, 0.8604], ["Sr", 0.6198, 0.6252, 0.2798], ["O", 0.2525, 0.5895, 0.736], ["Sr", 0.565, 0.8048, 0.8714], ["O", 0.7216, 0.5244, 0.7398], ["O", 0.0524, 0.5091, 0.4325], ["Be", 0.0512, 0.0554, 0.4103], ["O", 0.9474, 0.6007, 0.3455], ["Sr", 0.8965, 0.5739, 0.8158], ["O", 0.9118, 0.019, 0.6554], ["O", 0.492, 0.3721, 0.7737], ["Sr", 0.2384, 0.3704, 0.604], ["O", 0.8464, 0.327, 0.5104], ["Be", 0.2217, 0.2205, 0.8492], ["O", 0.4635, 0.5943, 0.348], ["Be", 0.8243, 0.5909, 0.327], ["O", 0.4303, 0.2091, 0.4733], ["Be", 0.0488, 0.5953, 0.473], ["O", 0.2864, 0.9749, 0.4334], ["O", 0.2363, 0.8974, 0.3378], ["O", 0.5144, 0.2524, 0.6655], ["O", 0.8938, 0.2934, 0.2881], ["O", 0.893, 0.0249, 0.7843], ["Sr", 0.9598, 0.0326, 0.5551], ["Be", 0.4754, 0.5319, 0.5434], ["Be", 0.4146, 0.4524, 0.3481], ["O", 0.3229, 0.9071, 0.7026], ["Sr", 0.6434, 0.6619, 0.7766], ["Be", 0.2399, 0.3353, 0.7418], ["O", 0.3332, 0.5148, 0.5341], ["Be", 0.7673, 0.2297, 0.3149], ["Sr", 0.0206, 0.8195, 0.4643], ["O", 0.2095, 0.4278, 0.4443], ["Be", 0.926, 0.0585, 0.8412], ["Be", 0.2163, 0.3974, 0.5031], ["O", 0.09, 0.9644, 0.3904], ["O", 0.0288, 0.7086, 0.5876], ["Be", 0.7348, 0.6444, 0.4009], ["O", 0.9104, 0.7782, 0.8056], ["O", 0.5965, 0.9804, 0.3819], ["O", 0.8583, 0.2852, 0.7237], ["Sr", 0.0649, 0.5147, 0.3057], ["O", 0.3053, 0.4078, 0.6938], ["Be", 0.3738, 0.0877, 0.8201], ["Sr", 0.0619, 0.241, 0.2475], ["Be", 0.7405, 0.0755, 0.6001], ["O", 0.7109, 0.5324, 0.3654], ["O", 0.9283, 0.0194, 0.4386], ["Be", 0.2453, 0.3228, 0.4344], ["Sr", 0.0808, 0.9819, 0.7858], ["O", 0.2356, 0.2095, 0.7493], ["Be", 0.9789, 0.3797, 0.5402], ["O", 0.9206, 0.5703, 0.4969], ["O", 0.1696, 0.4616, 0.2415], ["O", 0.6697, 0.841, 0.4409], ["Sr", 0.5472, 0.3069, 0.353], ["Be", 0.2296, 0.9888, 0.3788], ["Sr", 0.0679, 0.3354, 0.8567], ["O", 0.6864, 0.3809, 0.8227], ["O", 0.2846, 0.3632, 0.8624], ["Be", 0.3405, 0.5522, 0.6991], ["Be", 0.2727, 0.2352, 0.3703], ["O", 0.3306, 0.1459, 0.3745], ["Be", 0.7373, 0.1937, 0.5251], ["Be", 0.9734, 0.935, 0.6556], ["Be", 0.1009, 0.243, 0.3526], ["O", 0.8224, 0.6661, 0.2821], ["O", 0.7352, 0.1665, 0.6372], ["Sr", 0.0986, 0.7589, 0.6774], ["O", 0.4066, 0.7499, 0.3004], ["O", 0.078, 0.3391, 0.5309], ["Be", 0.6566, 0.1316, 0.3835], ["O", 0.6745, 0.3927, 0.4809], ["Be", 0.373, 0.9232, 0.8355], ["O", 0.119, 0.9427, 0.5419], ["O", 0.6574, 0.8455, 0.2767], ["O", 0.6279, 0.177, 0.316], ["O", 0.4866, 0.5909, 0.8461], ["O", 0.6066, 0.1363, 0.7237], ["Sr", 0.8339, 0.4301, 0.4112], ["Be", 0.3435, 0.5045, 0.8466], ["Sr", 0.505, 0.3948, 0.8654], ["Be", 0.9495, 0.5754, 0.5612], ["Be", 0.5219, 0.1905, 0.7146], ["O", 0.2212, 0.2746, 0.3199], ["Sr", 0.983, 0.1779, 0.7215], ["O", 0.0608, 0.3495, 0.3653], ["H", 0.2517, 0.5195, 0.2289], ["H", 0.6797, 0.8867, 0.2445], ["H", 0.4927, 0.7781, 0.2886], ["H", 0.3176, 0.2371, 0.2056], ["H", 0.8785, 0.9291, 0.9077], ["H", 0.8249, 0.1207, 0.8952], ["H", 0.719, 0.6561, 0.9065], ["H", 0.1419, 0.7515, 0.8767]]}, "structure_after_r2scan": {"lattice_angstrom": [[12.271, 0.0, 0.0], [-6.135, 10.627, 0.0], [0.0, 0.0, 26.584]], "sites_fractional": [["Mo", 0.218, 0.6567, 0.0556], ["Te", 0.8984, 0.3396, 0.9931], ["Te", 0.8997, 0.3383, 0.1189], ["Mo", 0.3991, 0.0193, 0.0551], ["Te", 0.0652, 0.6715, 0.9857], ["Te", 0.0669, 0.6709, 0.1269], ["Mo", 0.2188, 0.1565, 0.0542], ["Te", 0.9002, 0.8344, 0.9948], ["Te", 0.899, 0.8366, 0.1193], ["Mo", 0.3981, 0.5169, 0.0538], ["Te", 0.0637, 0.1699, 0.9849], ["Te", 0.065, 0.1699, 0.1236], ["Mo", 0.576, 0.8372, 0.0566], ["Te", 0.2311, 0.5047, 0.9841], ["Te", 0.2339, 0.5036, 0.125], ["Mo", 0.5813, 0.3376, 0.0551], ["Te", 0.2313, 0.0022, 0.9843], ["Te", 0.2338, 0.007, 0.1258], ["Mo", 0.7192, 0.6563, 0.0567], ["Te", 0.3999, 0.3364, 0.9926], ["Te", 0.4014, 0.3384, 0.1149], ["Mo", 0.8975, 0.0146, 0.0554], ["Te", 0.5679, 0.6721, 0.9866], ["Te", 0.5624, 0.6684, 0.1258], ["Mo", 0.7189, 0.159, 0.0559], ["Te", 0.3972, 0.8374, 0.9932], ["Te", 0.3964, 0.8382, 0.1185], ["Mo", 0.8993, 0.5189, 0.0565], ["Te", 0.5664, 0.171, 0.9845], ["Te", 0.5657, 0.1715, 0.126], ["Mo", 0.0804, 0.838, 0.0566], ["Te", 0.7341, 0.5055, 0.9855], ["Te", 0.7318, 0.5029, 0.127], ["Mo", 0.0782, 0.3386, 0.055], ["Te", 0.7301, 0.0036, 0.9869], ["Te", 0.7319, 0.0044, 0.1258], ["Sr", 0.5856, 0.8921, 0.5229], ["Sr", 0.2139, 0.642, 0.5592], ["Be", 0.9181, 0.2474, 0.3377], ["Be", 0.7435, 0.9561, 0.7657], ["O", 0.4373, 0.4065, 0.2977], ["Sr", 0.5153, 0.4549, 0.6859], ["O", 0.5681, 0.6789, 0.5275], ["Be", 0.6679, 0.7239, 0.4825], ["O", 0.5871, 0.1553, 0.5198], ["Sr", 0.9564, 0.2404, 0.4489], ["Be", 0.7887, 0.4361, 0.5157], ["O", 0.9518, 0.137, 0.3265], ["Sr", 0.7675, 0.9519, 0.354], ["Sr", 0.8312, 0.3872, 0.6433], ["Be", 0.7235, 0.1463, 0.6995], ["O", 0.6239, 0.856, 0.7917], ["Be", 0.158, 0.5567, 0.6903], ["Sr", 0.6796, 0.19, 0.8081], ["Be", 0.3272, 0.9884, 0.7486], ["O", 0.2547, 0.2637, 0.2249], ["Sr", 0.0028, 0.8257, 0.3213], ["Be", 0.1539, 0.4926, 0.7822], ["Be", 0.233, 0.6726, 0.8467], ["Be", 0.5706, 0.2324, 0.4711], ["O", 0.6767, 0.9284, 0.617], ["Be", 0.6011, 0.4738, 0.4758], ["Sr", 0.2622, 0.1219, 0.6715], ["O", 0.1597, 0.1463, 0.5982], ["Be", 0.7674, 0.9761, 0.6633], ["O", 0.4016, 0.1382, 0.7548], ["Sr", 0.4783, 0.0226, 0.6328], ["O", 0.1112, 0.6735, 0.8609], ["O", 0.4349, 0.8061, 0.4504], ["O", 0.1364, 0.3558, 0.7713], ["O", 0.4673, 0.0584, 0.8475], ["O", 0.734, 0.0165, 0.7144], ["Be", 0.8128, 0.8727, 0.4429], ["Be", 0.028, 0.833, 0.5783], ["Sr", 0.4829, 0.7057, 0.6178], ["O", 0.0023, 0.4555, 0.7924], ["O", 0.1507, 0.7214, 0.4851], ["Be", 0.2072, 0.0668, 0.5712], ["O", 0.4807, 0.4304, 0.507], ["Sr", 0.4283, 0.8032, 0.7458], ["O", 0.0603, 0.9343, 0.6956], ["O", 0.9942, 0.4812, 0.5758], ["O", 0.2427, 0.2823, 0.4896], ["Sr", 0.333, 0.9521, 0.5151], ["Sr", 0.4405, 0.9749, 0.3162], ["Sr", 0.4216, 0.5947, 0.4447], ["O", 0.2277, 0.5445, 0.8399], ["Be", 0.3743, 0.3022, 0.4865], ["Be", 0.3547, 0.1179, 0.4278], ["O", 0.8171, 0.7853, 0.3933], ["Be", 0.3572, 0.2399, 0.7765], ["O", 0.844, 0.9123, 0.8782], ["O", 0.3359, 0.0817, 0.5869], ["O", 0.3162, 0.1802, 0.8365], ["Sr", 0.5264, 0.2999, 0.571], ["Be", 0.1366, 0.472, 0.4015], ["O", 0.406, 0.842, 0.5769], ["Be", 0.6263, 0.4222, 0.7776], ["O", 0.813, 0.812, 0.4984], ["O", 0.6002, 0.2057, 0.4163], ["O", 0.7246, 0.659, 0.8655], ["O", 0.6473, 0.6015, 0.4498], ["O", 0.9288, 0.8461, 0.6093], ["O", 0.0644, 0.1294, 0.8515], ["O", 0.5009, 0.5083, 0.6004], ["O", 0.356, 0.3692, 0.3947], ["O", 0.7945, 0.214, 0.3711], ["Sr", 0.7452, 0.6639, 0.5724], ["O", 0.0175, 0.517, 0.6953], ["Be", 0.3067, 0.3124, 0.2782], ["Be", 0.362, 0.6408, 0.3377], ["Sr", 0.2476, 0.7657, 0.4052], ["Be", 0.8486, 0.7886, 0.8577], ["O", 0.3611, 0.7976, 0.8396], ["O", 0.7706, 0.0984, 0.5434], ["O", 0.4752, 0.6484, 0.7059], ["O", 0.7758, 0.4802, 0.5727], ["O", 0.2365, 0.5841, 0.3647], ["O", 0.2527, 0.5781, 0.6474], ["O", 0.269, 0.9416, 0.8017], ["O", 0.1301, 0.1969, 0.402], ["Be", 0.954, 0.411, 0.7391], ["Be", 0.5573, 0.8753, 0.4218], ["O", 0.8359, 0.1291, 0.8583], ["Sr", 0.6153, 0.627, 0.2835], ["O", 0.2395, 0.5887, 0.7389], ["Sr", 0.5504, 0.8123, 0.8727], ["O", 0.7102, 0.5347, 0.7441], ["O", 0.04, 0.5057, 0.4303], ["Be", 0.0413, 0.0528, 0.4113], ["O", 0.9368, 0.6041, 0.3474], ["Sr", 0.8869, 0.5698, 0.8143], ["O", 0.907, 0.0192, 0.6554], ["O", 0.4796, 0.3808, 0.7762], ["Sr", 0.2172, 0.3667, 0.6054], ["O", 0.8353, 0.3245, 0.5098], ["Be", 0.2103, 0.2176, 0.8512], ["O", 0.458, 0.5988, 0.3499], ["Be", 0.8156, 0.5906, 0.3248], ["O", 0.4206, 0.2085, 0.4725], ["Be", 0.0397, 0.5924, 0.4716], ["O", 0.2858, 0.9755, 0.4309], ["O", 0.2236, 0.8963, 0.3359], ["O", 0.5098, 0.2536, 0.6666], ["O", 0.8819, 0.2958, 0.2866], ["O", 0.8786, 0.0044, 0.7856], ["Sr", 0.951, 0.03, 0.5543], ["Be", 0.4631, 0.5279, 0.5439], ["Be", 0.407, 0.4568, 0.3481], ["O", 0.3149, 0.9157, 0.7014], ["Sr", 0.6062, 0.6499, 0.7791], ["Be", 0.2318, 0.3347, 0.7424], ["O", 0.3195, 0.5098, 0.5355], ["Be", 0.7514, 0.2339, 0.3114], ["Sr", 0.0099, 0.8147, 0.4647], ["O", 0.1959, 0.4245, 0.4441], ["Be", 0.9125, 0.0468, 0.8418], ["Be", 0.2038, 0.3925, 0.5031], ["O", 0.0821, 0.9624, 0.3924], ["O", 0.025, 0.7077, 0.5863], ["Be", 0.7223, 0.6437, 0.3993], ["O", 0.9495, 0.7863, 0.829], ["O", 0.5936, 0.9847, 0.3841], ["O", 0.8483, 0.276, 0.7244], ["Sr", 0.0524, 0.5187, 0.3068], ["O", 0.2937, 0.4077, 0.6941], ["Be", 0.3701, 0.0909, 0.8212], ["Sr", 0.0438, 0.2464, 0.2481], ["Be", 0.7333, 0.0701, 0.5992], ["O", 0.6974, 0.5341, 0.3615], ["O", 0.9172, 0.0175, 0.4388], ["Be", 0.2321, 0.32, 0.4329], ["Sr", 0.0782, 0.9786, 0.7885], ["O", 0.229, 0.2092, 0.7498], ["Be", 0.9671, 0.3748, 0.5397], ["O", 0.9119, 0.5674, 0.4965], ["O", 0.1419, 0.4684, 0.2344], ["O", 0.6595, 0.8379, 0.441], ["Sr", 0.5362, 0.307, 0.3491], ["Be", 0.221, 0.9876, 0.3782], ["Sr", 0.0515, 0.3278, 0.8565], ["O", 0.6718, 0.3777, 0.8229], ["O", 0.2695, 0.3584, 0.8682], ["Be", 0.3268, 0.5517, 0.6995], ["Be", 0.2594, 0.2311, 0.368], ["O", 0.3215, 0.1452, 0.3728], ["Be", 0.7262, 0.1912, 0.5248], ["Be", 0.9672, 0.9339, 0.6562], ["Be", 0.0848, 0.2364, 0.3511], ["O", 0.8177, 0.6625, 0.278], ["O", 0.7278, 0.1592, 0.6374], ["Sr", 0.0907, 0.7597, 0.6763], ["O", 0.4028, 0.7577, 0.303], ["O", 0.0641, 0.331, 0.5306], ["Be", 0.6529, 0.1311, 0.3898], ["O", 0.6636, 0.3916, 0.4817], ["Be", 0.3637, 0.9227, 0.8361], ["O", 0.1114, 0.9425, 0.5414], ["O", 0.6539, 0.8447, 0.2757], ["O", 0.6141, 0.1863, 0.3061], ["O", 0.4689, 0.5909, 0.8555], ["O", 0.5962, 0.1282, 0.7232], ["Sr", 0.8213, 0.4322, 0.4114], ["Be", 0.3257, 0.5016, 0.8536], ["Sr", 0.4924, 0.3933, 0.8668], ["Be", 0.9404, 0.5727, 0.5611], ["Be", 0.5165, 0.1892, 0.7149], ["O", 0.201, 0.2586, 0.3164], ["Sr", 0.9752, 0.1669, 0.7248], ["O", 0.0505, 0.3477, 0.3629], ["H", 0.2319, 0.5208, 0.2327], ["H", 0.676, 0.8904, 0.2444], ["H", 0.4886, 0.7859, 0.291], ["H", 0.3177, 0.2838, 0.1996], ["H", 0.8923, 0.9382, 0.909], ["H", 0.8075, 0.1088, 0.8926], ["H", 0.6641, 0.6573, 0.8889], ["H", 0.1143, 0.7534, 0.8586]]}, "definitions": "The barrier for holes is the channel's valence edge less the insulator's, and that for electrons is the insulator's conduction edge less the channel's. By our own rule, the glass's valence edge passes over one filled level for every 20 anions, which in oxides usually puts it 0.2 to 0.7 eV under the highest, and with nitrogen can put it further. Its conduction edge passes over up to as many empty levels that are spread over fewer than ten atoms.", "run_times": ["r²SCAN and HSE06 on the channel in our DFT code, 2 runs (3 to 12 atoms): 17 to 235 s each on 16 vCPUs (AMD EPYC, Intel Xeon).", "melt, quench and vibrations of the glass with PET-MAD, 6 runs (126 atoms): 2,627 to 2,854 s each on 4 vCPUs (AMD EPYC).", "r²SCAN relaxation of the glass in our DFT code, 6 runs (126 atoms): 88 to 241 s each on 16 vCPUs (AMD EPYC).", "levels of the glass in our DFT code, once with HSE06 and twice with dielectric-dependent PBE0, 6 runs (126 atoms): 231 to 379 s each on 16 vCPUs (AMD EPYC).", "melt and quench of the film with PET-MAD, 16 runs (182 atoms): 2,975 to 3,681 s each on 4 vCPUs (AMD EPYC).", "relaxation of the sheet on the film with PET-MAD and D3, 16 runs (218 atoms): 754 to 1,053 s each on 4 vCPUs (AMD EPYC).", "r²SCAN+rVV10 relaxation of the stack in our DFT code, 16 runs (218 atoms): 121 to 629 s each on 16 vCPUs (AMD EPYC, Intel Xeon)."]}